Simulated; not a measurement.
{"formula": "K3Ce3TiSe8", "space_group": "R-3m", "property": "magnetic ground state among collinear orders", "method": {"name": "r²SCAN+rVV10", "program": "dft", "known_error": "On compounds of Ce, Yb and the actinides in our tests, it told rightly whether a magnet has a net moment or is an antiferromagnet in 29 of 41, and gave moments to 30 of 43 that have no magnetic order. Its competing phases and elements may have used any of our builds. Put on one zero, their energies agreed within 0.13 meV per atom in nine of ten, but about one magnetic run in fifty ended in another state."}, "notes": ["The moments are spins alone, and a site's is that within a sphere whose radius is about 0.4 of its atom's shortest bond.", "The polarisation is averaged over about 0.1 eV.", "r²SCAN leaves the 4f electron of trivalent Ce at the Fermi level, which can make an insulator a metal. A partly filled 4f shell has several states in r²SCAN, and a calculation can end in one that is up to 0.1 eV per atom above the lowest.", "r²SCAN+rVV10 can give a metal moments that are too large, or that the real one lacks, and can choose the wrong order.", "The moment on Ce is the spin alone, without the orbital moment, which opposes the spin and is usually larger."], "caution": "Some of these results are doubtful; see the notes after them.", "values": {"magnetic_order": "ferromagnetic", "kind_of_order_is_decided_in_this_method": false, "net_moment_μB_per_formula_unit": 3.0, "magnetisation_T": 0.074, "site_moments_μB": {"Ce": 0.99, "Ti": 0.05}, "spin_polarisation_at_fermi_level_percent": 89, "whole_band_gap_of_the_insulating_spin_eV": 1.5, "list_of_orders": [{"order": "spins opposed in 2/3 of the Ce–Ce pairs at 4.21 Å and 1/3 at 8.04 Å", "energy_meV_per_magnetic_atom": -0.4}, {"order": "parallel spins", "energy_meV_per_magnetic_atom": 0}, {"order": "spins opposed in none of the Ce–Ce pairs at 4.21 Å and all at 8.04 Å", "energy_meV_per_magnetic_atom": 0.0}, {"order": "spins opposed in 2/3 of the Ce–Ce pairs at 4.21 Å and 2/3 at 8.04 Å", "energy_meV_per_magnetic_atom": 0.2}]}, "structure": {"cell": {"a": 8.423, "c": 23.005}, "sites": [["K", "9d", 0.5, 0, 0.5], ["Ce", "9e", 0.5, 0, 0], ["Ti", "3a", 0, 0, 0], ["Se", "6c", 0, 0, 0.2609], ["Se", "18h", 0.1488, 0.8512, 0.065]], "relaxed_in": "r²SCAN+rVV10", "starting_structure": "a calculated one from the Alexandria database"}, "ground_state": {"method": "r²SCAN+rVV10", "program": "dft", "energy_above_hull_meV_per_atom": 65}, "notes_on_the_results": {"notes": ["By their coarse meshes of k-points, the list's energies can be several meV off.", "The magnetic order is undecided, since the lowest states are too close to rank with confidence. One of them has opposed spins and no net moment, and the values are for another.", "No state is clearly lower than this one, of those found from five collinear starts. The list's distances and energies, per Ce, are from rougher runs with fewer k-points, on the structure relaxed from parallel spins. With the full k-points, and relaxed only where that promised a gain, the best other state lies 0.1 meV per Ce lower. That is so slight that parallel spins are shown by convention. The list leaves out the state without moments, which lies at +534.", "It is a half-metal, with its gap in the minority spin. The polarisation's average reaches an edge of that gap, so the polarisation isn't a half-metal's 100% in the other spin, and the crystal may only be near one."]}}